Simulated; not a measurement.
{"title": "Na dissolved in Nb", "series": ["Guests in Nb, on the host's site", "Na in elemental metals, on the host's site"], "method": "Plane-wave PAW DFT in our DFT code, in a neutral periodic cell of the ideal crystal, of fixed size, at 0 K, with no zero-point energy or spin–orbit coupling. The learned potential PET-OMat-S 1.0 proposed starting structures, and gives none of the values. r²SCAN relaxed them with quicker settings: a 2×2×2 k-mesh, a smearing of 0.2 eV, coarser grids, larger cores for a host's late metals, and plane waves that fade out around 390 eV. r²SCAN's energies are single points at those structures, on a 5×5×5 mesh (interpolated from a coarser one) with that cutoff at 390 eV and a search for lower electronic and magnetic states, and are extrapolated from a smearing of 0.1 eV to none. PBEsol, RPBE and optB86b-vdW gave single points on the coarse mesh, with spin only where r²SCAN has moments and with those structures stretched to each one's own lattice, and take r²SCAN's correction for the mesh.", "definitions": "A solution energy is that of putting one guest atom in the crystal, and is positive where that costs energy. The guest comes from body-centred cubic Na. A removed host atom joins the host. A relaxation volume is by how much the defect would swell a free crystal, from the cell's pressure. The strain energy is roughly what that swelling would take off the solution energy, and hasn't been taken off. A route's highest saddle includes the making of any vacancy, and so is its activation energy in equilibrium, along its easiest direction. Routes and sites that aren't listed aren't compared, and may be lower.", "known_errors": "These solution energies haven't been checked against measurements. In metals, solutes' activation energies by vacancies were on average 6% off the measured ones, and their differences 74%. That misses our mark for the differences. In tests, a final mesh 1.6 times as dense moved 9 solution energies by 0.03 eV on average (0.9% of their size, and 0.06 eV at most). Cells of twice the size moved 15 solution energies by 0.05 eV on average (1.4% of their size, and 0.19 eV at most). VASP in our DFT code's place moved 9 solution energies by 0.01 eV on average (0.3% of their size, and 0.03 eV at most).", "host": {"name": "Nb", "structure": "body-centred cubic", "space_group": "Im-3m (229)", "r²SCAN lattice constants, Å": [3.304, 3.304, 3.304], "r²SCAN bulk modulus, GPa": 175, "supercell": "108 sites, at least 14.02 Å from their images"}, "sites": {"on the Nb site": {"solution energy, eV": {"r²SCAN": 2.99, "PBEsol": 3.07, "RPBE": 2.95, "optB86b-vdW": 2.97}, "agreement": "r²SCAN, PBEsol, RPBE and optB86b-vdW put it from 2.95 to 3.07 eV, a spread of 4% of r²SCAN's value.", "in r²SCAN": {"guest's nearest atoms' distances, Å": {"Nb": [2.96, 2.96, 2.96, 2.96, 2.96, 2.96, 2.96, 2.97, 3.34, 3.34, 3.34, 3.34, 3.34, 3.34]}, "guest's Bader charge, e": 0.69, "guest's Bader volume, Å³": 7.4, "guest's moment, μB": 0.0, "relaxation volume, Å³": 4.1, "those distances in the perfect crystal, Å": {"Nb": [2.86, 2.86, 2.86, 2.86, 2.86, 2.86, 2.86, 2.86, 3.3, 3.3, 3.3, 3.3, 3.3, 3.3]}, "guest's distance from the site, Å": 0.0, "largest move of a host atom, Å": 0.1, "strain energy of the fixed cell, eV": 0.0, "atoms around the guest (x y z from it, Å)": "Nb 1.71 1.70 1.71; Nb 1.71 1.71 -1.71; Nb -1.71 1.71 1.71; Nb -1.71 -1.71 1.71; Nb -1.71 -1.71 -1.71; Nb 1.71 -1.71 -1.71; Nb -1.71 1.71 -1.71; Nb 1.71 -1.71 1.71; Nb 3.34 0.00 0.00; Nb 0.00 3.34 0.00; Nb 0.00 0.00 -3.34; Nb -3.34 0.00 0.00; Nb 0.00 -3.34 0.00; Nb 0.00 0.00 3.34"}}}, "compared": {"each route's highest saddle over the guest on its lowest site, eV": {"by vacancies": {"r²SCAN": 2.95, "PBEsol": 3.02, "RPBE": 2.77, "optB86b-vdW": 2.97}}}, "run_times": ["r²SCAN relaxation of the perfect supercell, in our DFT code (108 atoms): 98 s on 16 vCPUs (AMD EPYC).", "r²SCAN single points at the full cutoff, on the fine mesh with a search for lower electronic states, and on the coarse mesh, in our DFT code (108 atoms): 810 s on 16 vCPUs (AMD EPYC).", "single points in PBEsol, RPBE, optB86b-vdW, in our DFT code (108 atoms): 197 s on 8 vCPUs (AMD EPYC).", "relaxations of a reference crystal or molecule in each functional, in our DFT code, 4 runs (1 to 2 atoms): 5 to 18 s each on 8 vCPUs (AMD EPYC).", "a search for single sites' forms with the learned potential PET-OMat-S 1.0, which only proposes structures (108 atoms): 110 s on 4 vCPUs (AMD EPYC).", "r²SCAN relaxations of one site, in our DFT code (108 atoms): 112 s on 8 vCPUs (AMD EPYC).", "r²SCAN single points at the full cutoff, on the fine mesh with a search for lower electronic states, and on the coarse mesh, in our DFT code (108 atoms): 38 s on one H100.", "single points in PBEsol, RPBE, optB86b-vdW, in our DFT code (108 atoms): 12 s on one H100."]}